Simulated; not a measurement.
{"formula": "C16H14N2O4Pb", "space_group": "C2/c", "property": "Bader charges", "method": {"name": "r²SCAN+rVV10, with Bader's analysis of the density", "program": "our DFT code", "known_error": "In our tests on over 100 crystals, our DFT code's and VASP's mean charges of an element differed by 0.01 e in the median, and by about 0.3 e at most, in perchlorates, where our DFT code's match a calculation with all the electrons."}, "notes": ["Sites are numbered by element in the order of the structure's list, and are given only where an element's atoms differ by 0.05 e or more.", "A Bader charge is not an oxidation state: in a salt it's usually smaller, and in an alloy it also counts how the atoms share the space.", "Our own script averages the atoms' charges, and gives any maximum of the density on a bond between two like atoms of a non-metal or metalloid to those atoms.", "The values leave out spin–orbit coupling.", "The remaining notes are on the crystal's structure and ground state.", "The gap in r²SCAN+rVV10 is typically 20 to 30% too narrow, by our tests."], "structure": {"cell": {"a": 10.88, "b": 20.422, "c": 6.92, "beta": 106.18}, "sites": [["N", "8f", 0.068, 0.1575, 0.4486], ["H", "8f", 0.0675, 0.3811, 0.427], ["H", "8f", 0.0841, 0.4105, 0.897], ["H", "8f", 0.0824, 0.5022, 0.4159], ["H", "8f", 0.1539, 0.109, 0.71], ["H", "8f", 0.1779, 0.3194, 0.7371], ["H", "8f", 0.1574, 0.4501, 0.1284], ["H", "8f", 0.2242, 0.2091, 0.9093], ["Pb", "4e", 0, 0.0538, 0.25], ["C", "8f", 0.0361, 0.3356, 0.3476], ["C", "8f", 0.0359, 0.2154, 0.3544], ["C", "8f", 0.0724, 0.2758, 0.4546], ["C", "8f", 0.1317, 0.1568, 0.6415], ["C", "8f", 0.1439, 0.2738, 0.6586], ["C", "8f", 0.1381, 0.4535, 0.9649], ["C", "8f", 0.1715, 0.214, 0.7525], ["C", "8f", 0.2349, 0.0428, 0.083], ["O", "8f", 0.1805, 0.0125, 0.5698], ["O", "8f", 0.1888, 0.0951, 0.1304]], "relaxed_in": "r²SCAN+rVV10", "starting_structure": "a measured one from the Crystallography Open Database"}, "values": {"mean_charges_e": {"N": -1.32, "H": 0.07, "Pb": 1.44, "C": 0.34, "O": -1.28}, "charges_of_unlike_sites_e": {"H1": 0.07, "H2": 0.02, "H3": 0.02, "H4": 0.12, "H5": 0.13, "H6": 0.06, "H7": 0.08, "C1": -0.03, "C2": 0.54, "C3": -0.01, "C4": 0.58, "C5": -0.05, "C6": -0.05, "C7": -0.02, "C8": 1.71}, "mean_basin_volumes_Å3": {"N": 13.6, "H": 6.6, "Pb": 22.9, "C": 9.9, "O": 17.0}}, "ground_state": {"method": "r²SCAN+rVV10", "program": "our DFT code", "energy_above_hull_meV_per_atom": 151, "magnetic_order": "none"}, "notes_on_the_results": {"notes": ["The remaining notes are on the crystal's structure and ground state.", "Its volume ends 7% smaller and its cell's c ends 7% shorter than in the measured structure from which it began. The calculation leaves out thermal and zero-point expansion."]}, "run_times": {"this_property": ["Our DFT code, r²SCAN+rVV10 single point with Bader charges (74 atoms, 60 k-points): 66 s on 16 vCPUs (AMD EPYC)."]}}